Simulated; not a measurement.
{"formula": "Ca2NiPtP2", "space_group": "Pmc2_1", "property": "electric field gradients and quadrupole couplings", "method": {"name": "r²SCAN", "program": "our DFT code", "known_error": "In our tests on 74 crystals, 83 quadrupole couplings of various elements lay typically 10% from the measured ones, and within 25% four times in five, though small ones can be far off."}, "notes": ["The gradients are for atoms at rest. Vzz is the tensor's principal value of largest size. A coupling is the size of eQVzz/h, for the isotope's tabulated quadrupole moment Q (Stone, IAEA, INDC(NDS)-0833, 2021). A site's number counts its element's sites in the structure's order.", "Spin–orbit coupling is left out, which can move the gradients at and beside Pt. In our tests it moved some heavy elements' by next to nothing, and Bi's in Bi₂Se₃ by over half.", "The gradient at Ni is less sure than the known error says. In our repeats of gradients over 0.3 × 10²¹ V/m² that passed our other checks, our DFT code's and VASP's sizes differed by over a quarter at 17 of 48 sites of Ni and 12 of 44 of Ir, against 4% of all others."], "caution": "Some of these results are doubtful; see the notes after them.", "values": {"sites": {"Ca1": {"Vzz_1e21_V_per_m2": -3.01, "asymmetry": 0.41, "Vzz_axis": "along a", "isotope": "43Ca", "quadrupole_coupling_size_MHz": 2.97, "highest_NQR_line_MHz": 0.626}, "Ca2": {"Vzz_1e21_V_per_m2": 1.3, "asymmetry": 0.97, "Vzz_axis": "at 77° to its shortest bond (to P)", "isotope": "43Ca", "quadrupole_coupling_size_MHz": 1.28, "highest_NQR_line_MHz": 0.247}, "Ni": {"Vzz_1e21_V_per_m2": -4.02, "asymmetry": 0.63, "isotope": "61Ni", "quadrupole_coupling_size_MHz": 15.7, "highest_NQR_line_MHz": 8.37}, "Pt": {"Vzz_1e21_V_per_m2": null}, "P1": {"Vzz_1e21_V_per_m2": -3.96, "asymmetry": 0.55}, "P2": {"Vzz_1e21_V_per_m2": 3.61, "asymmetry": 0.36}}}, "structure": {"cell": {"a": 4.354, "b": 8.1, "c": 6.357}, "sites": [["Ca", "2a", 0, 0.0937, 0], ["Ca", "2a", 0, 0.3731, 0.4536], ["Ni", "2b", 0.5, 0.3394, 0.0763], ["Pt", "2b", 0.5, 0.1616, 0.6924], ["P", "2b", 0.5, 0.1259, 0.3121], ["P", "2b", 0.5, 0.4367, 0.7599]], "relaxed_in": "r²SCAN", "starting_structure": "a calculated one, made by putting other elements into a structure from the Materials Project or the Crystallography Open Database and relaxing it with the learned potential PET-OMat"}, "ground_state": {"method": "r²SCAN", "program": "our DFT code", "energy_above_hull_meV_per_atom": 7, "magnetic_order": "none"}, "notes_on_the_results": {"notes": ["In 10²¹ V/m², Vzz comes out as +35.3 (asymmetry 0.47) at Pt. That isn't given as a value, since it's what is left of large parts that cancel, on which our codes have disagreed.", "At Ni, P1 and P2, a coarser mesh of k-points may change the gradient by up to a quarter, or by 0.04 × 10²¹ V/m² where it is small.", "Where the asymmetry is near 1, Vzz's sign and axis say little."]}, "run_times": {"this_property": ["Our DFT code, r²SCAN single point with electric field gradients, 2 runs (12 atoms): 20 s (420 k-points) and 24 s (840 k-points) on 16 vCPUs (AMD EPYC)."]}}